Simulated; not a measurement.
{"material": "amorphous Zn₄₂Sn₃₇In₂₁ oxide", "nominal_atomic_percent": {"In": 8.48, "O": 59.6, "Sn": 14.95, "Zn": 16.97}, "how_its_cells_were_made": "The learned potential PET-MAD-S 1.6 cooled 6 melts of about 100 atoms (starting temperature 3100 to 3700 K) at 77 to 610 K/ps, with its pressure corrected to DFT's, to 45% of their starting temperature, and then to 300 K in a few ps. VASP, in r²SCAN+rVV10 without spin, then relaxed each glass's atoms and volume at 0 K. Springs kept the hot anions from pairing. So fast a quench leaves more disorder than a real glass has, and the composition may really crystallise or unmix.", "cell": "Number 6 of 6. One cell's values scatter about the glass's.", "atoms_in_the_cell": {"In": 8, "O": 59, "Sn": 15, "Zn": 17}, "structure": {"method": "A learned potential's quench, last relaxed in r²SCAN+rVV10 by our DFT code.", "cubic_cell_side_angstrom": 10.683, "positions_angstrom": {"In": [[2.3, 1.6, 3.34], [7.71, 6.62, 7.13], [4.68, 7.38, 7.51], [2.06, 5.3, 8.39], [8.54, 8.5, 2.11], [3.09, 7.73, 10.55], [7.05, 8.77, 9.57], [10.24, 2.83, 0.69]], "O": [[1.87, 6.48, 1.18], [10.29, 4.87, 0.36], [8.1, 6.07, 5.16], [3.33, 3.57, 7.85], [4.38, 7.88, 4.03], [9.06, 3.33, 2.57], [9.23, 6.52, 2.56], [10.36, 6.97, 6.43], [5.55, 1.48, 7.89], [4.97, 10.59, 1.98], [4.99, 7.02, 0.88], [9.21, 7.23, 10.48], [8.87, 3.08, 9.65], [4.17, 2.36, 2.84], [6.29, 7.97, 6.24], [7.21, 1.67, 3.94], [2.57, 6.03, 6.42], [0.33, 5.12, 4.18], [3.9, 6.24, 9.22], [5.56, 10.61, 5.14], [1.19, 3.14, 2.25], [9.33, 8.81, 4.14], [10.29, 1.38, 7.3], [8.55, 8.4, 8.02], [9.18, 3.44, 5.56], [0.8, 1.56, 10.23], [5.76, 3.08, 5.6], [6.98, 9.03, 0.9], [2.2, 9.62, 10.24], [10.56, 8.86, 1.6], [7.82, 0.12, 9.06], [2.15, 4.07, 10.24], [8.98, 5.21, 8.06], [7.68, 2.56, 7.44], [6.37, 5.06, 3.58], [1.22, 7.89, 4.28], [9.49, 0.88, 1.21], [6.69, 1.89, 0.65], [4.98, 9.01, 9.01], [0.53, 9.7, 6.71], [2.42, 0.85, 7.75], [10.47, 9.76, 9.3], [8.14, 10.6, 6.13], [3.18, 8.74, 6.84], [5.96, 3.79, 9.3], [4.41, 4.27, 1.03], [0.08, 1.07, 4.25], [5.66, 5.54, 6.86], [3.73, 1.36, 10.2], [6.82, 6.59, 9.22], [3.08, 5.18, 3.32], [6.85, 8.26, 3.38], [7.23, 4.98, 0.69], [1.4, 7.34, 8.6], [0.79, 3.64, 8.04], [3.27, 8.65, 1.76], [1.6, 0.18, 2.02], [2.56, 0.11, 4.81], [1.63, 2.86, 5.11]], "Sn": [[7.13, 1.99, 9.4], [5.5, 5.48, 10.43], [2.41, 4.58, 1.46], [9.89, 6.81, 4.48], [5.22, 3.67, 7.43], [6.75, 1.33, 5.99], [9.3, 10.3, 7.71], [9.57, 3.3, 7.58], [0.34, 10.46, 0.45], [2.24, 2.37, 9.12], [5.29, 8.6, 2.16], [8.63, 5.33, 10.02], [10.45, 3.17, 4.04], [1.47, 7.77, 6.35], [1.19, 0.94, 6.05]], "Zn": [[3.28, 10.55, 1.0], [4.4, 0.14, 8.69], [10.24, 7.75, 8.95], [7.4, 4.14, 4.99], [7.36, 9.21, 5.04], [4.83, 2.28, 0.87], [10.63, 6.71, 1.13], [2.11, 4.81, 5.02], [5.47, 0.98, 3.45], [4.8, 4.18, 3.15], [7.97, 1.59, 2.18], [3.99, 9.48, 5.16], [0.39, 9.72, 3.49], [1.72, 9.77, 8.41], [6.03, 6.78, 4.57], [2.7, 7.28, 3.12], [7.98, 5.01, 2.45]]}}, "density": {"method": "The volume that VASP's r²SCAN+rVV10 gave after the learned potential's quench.", "known_error": "It was 4% from the measured density (root mean square) in 45 oxide glasses and dense films.", "g_per_cm3": 6.47}, "thermal_conductivity": {"method": "Calculated by the harmonic theory of Allen and Feldman, in r²SCAN+rVV10 without spin, by our plane-wave PAW DFT code. That relaxed the cell's atoms again at its volume, to 0.003 eV/Å, and found its force constants by perturbation theory, at 500 eV and Γ. They were interpolated to 4×4×4 wavevectors, with the long-ranged forces of the Born charges. A mode's diffusivity sums its couplings to the others by the heat flux, and we gave that sum's delta function a Gaussian's standard deviation of 1 meV, which is four spacings of the lower half of the modes. The modes have Bose–Einstein statistics, and the structure is frozen at every temperature. Anharmonicity, the long free paths of sound waves, any electrons' heat and a film's interfaces are left out.", "known_error": "It usually reads low, and it failed its check on films. For about 55 bulk oxide glasses at room temperature, it gave a median 0.8 of the measured value, and 0.65 to 1.1 for eight in ten. About a quarter of those were measured as diffusivities, which we multiplied by our own heat capacities. For 19 oxide and nitride films the median was 0.8 too, but that range was 0.5 to 1.6, and it predicted the changes between one laboratory's films no better than assuming none. In–Zn and In–Ga–Zn oxides read 0.45 to 0.75, and no oxide of Hf or Zr could be checked. Other temperatures are nearly unchecked, and the cold values can be much lower still, as Si₃N₄'s was at 100 K.", "at_300_k_w_per_m_k": 0.823, "along_x_y_and_z_at_300_k_w_per_m_k": [0.833, 0.837, 0.799], "by_temperature_w_per_m_k": {"100 K": 0.454, "150 K": 0.604, "200 K": 0.706, "250 K": 0.775, "300 K": 0.823, "400 K": 0.88, "500 K": 0.911, "600 K": 0.93}}, "dielectric_response": {"method": "Perturbation theory in r²SCAN+rVV10 by our DFT code, on a shifted 2×2×2 mesh, with the ions' part from the harmonic modes at Γ. One soft mode can dominate that part in a cell.", "known_error": "These weren't themselves checked against measurements. In 356 oxide cells both constants were a median 2% above those of a method in VASP, whose static constant erred by about 25% against measured oxides. That one was 1.6 to 1.8 times too high for five of nine films with much La or Zr, and only 0.4 to 0.6 of the four highest measured constants, those of Nb₂O₅, SrTa₂O₆, LaLuO₃ and a bismuth borate.", "electronic_dielectric_constant": 4.36, "static_dielectric_constant": 14.6, "mean_born_charges_e": {"In": 3.29, "O": -2.11, "Sn": 4.03, "Zn": 2.22}}, "notes_on_the_results": {"remarks": ["1 of the 6 melts showed Bragg peaks at first, and ended amorphous only when cooled again, faster."]}, "run_times": ["r²SCAN+rVV10 relaxation, perturbation theory with a field and Allen–Feldman sums in our DFT code (99 atoms): 604 s on 16 vCPUs (AMD EPYC)."]}